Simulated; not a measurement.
{"formula": "Tl2CdCl4", "space_group": "Pbam", "property": "band gap", "method": {"name": "HSE06, without phonons or spin–orbit coupling, but for the values that name the coupling", "program": "dft", "known_error": "In our tests on ten halides of Tl or Pb, HSE06 without spin–orbit coupling missed the measured gap by 0.3 eV on average, either way."}, "notes": ["The change that spin–orbit coupling makes to the gap is from HSE06 made self-consistent with it.", "In our tests on five halides of Tl or Pb, HSE06's gap with the coupling was 0.4 to 1.0 eV narrower than the measured one.", "Coordinates of k are in the reciprocal axes of the conventional cell."], "structure": {"cell": {"a": 8.301, "b": 11.776, "c": 4.011}, "sites": [["Tl", "4g", 0.0749, 0.3314, 0], ["Cd", "2b", 0, 0, 0.5], ["Cl", "4g", 0.1896, 0.0708, 0], ["Cl", "4h", 0.1394, 0.8046, 0.5]], "relaxed_in": "r²SCAN+rVV10", "starting_structure": "a calculated one from the Alexandria database"}, "values": {"band_gap_eV": 3.72, "gap_type": "direct", "valence_top_at": "zone-boundary point k = (0, 0, 0.5)", "conduction_bottom_at": "zone-boundary point k = (0, 0, 0.5)", "least_direct_gap_eV": 3.72, "band_gap_with_spin_orbit_eV": 3.54, "least_direct_gap_with_spin_orbit_eV": 3.54}, "ground_state": {"method": "r²SCAN+rVV10", "program": "dft", "energy_above_hull_meV_per_atom": 16, "band_gap_eV": 3.21, "band_gap_with_spin_orbit_eV": 3.02, "magnetic_order": "none"}, "run_times": {"this_property": ["HSE06 single point with band energies (14 atoms, 20 k-points, bands at 7 k-points): 10 s on 16 vCPUs (AMD EPYC).", "HSE06 single point (14 atoms, 8 k-points): 5 s on 16 vCPUs (AMD EPYC).", "HSE06+SOC single point (14 atoms, 8 k-points): 67 s on 16 vCPUs (Intel Xeon).", "Together these used 22 vCPU-minutes."]}}